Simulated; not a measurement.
{"formula": "Ba2AlSbS5", "space_group": "Pnma", "property": "Mössbauer parameters", "of": {"nucleus": "121Sb"}, "method": {"name": "r²SCAN+rVV10", "program": "dft", "known_error": "In our tests its isomer shifts missed 16 measured ones by 0.5 mm/s on average, and its quadrupole couplings missed 83 measured ones of various elements, three of them Sb's, by 10% in the median."}, "notes": ["The parameters are for atoms at rest. Velocities are for the γ ray of 37.13 keV. The coupling is eQVzz, for the ground level's tabulated quadrupole moment Q of −543 mb (Stone, IAEA, INDC(NDS)-0833, 2021).", "The isomer shift is against InSb, from the density at the nucleus by a straight line that is fitted to the measured shifts of 16 sites. In our tests that line put InSb itself at +0.47 mm/s, and not at zero. How well it ranks similar crystals hasn't been tested.", "Spin–orbit coupling is left out, which can move the gradients at and beside Sb. In our tests it moved some heavy elements' by next to nothing, and Bi's in Bi₂Se₃ by over half.", "The remaining notes are on the crystal's structure and ground state.", "The gap in r²SCAN+rVV10 is typically 20 to 30% too narrow, by our tests."], "values": {"sites": {"Sb": {"isomer_shift_mm_per_s": -5.48, "quadrupole_coupling_mm_per_s": 10.81, "Vzz_1e21_V_per_m2": -24.7, "asymmetry": 0.44, "Vzz_axis": "at 36° to its shortest bond (to S)"}}}, "structure": {"cell": {"a": 12.155, "b": 8.886, "c": 8.959}, "sites": [["Ba", "8d", 0.1769, 0.0072, 0.12], ["Al", "4c", 0.4058, 0.25, 0.3255], ["Sb", "4c", 0.4772, 0.25, 0.975], ["S", "4c", 0.0063, 0.25, 0.9714], ["S", "4c", 0.228, 0.25, 0.3805], ["S", "4c", 0.2892, 0.25, 0.8805], ["S", "8d", 0.0545, 0.5525, 0.6744]], "relaxed_in": "r²SCAN+rVV10", "starting_structure": "a calculated one from the Open Quantum Materials Database"}, "ground_state": {"method": "r²SCAN+rVV10", "program": "dft", "energy_above_hull_meV_per_atom": 0, "magnetic_order": "none"}, "notes_on_the_results": {"notes": ["By Löwdin's projections, Sb's valence shell holds 1.81 s and 2.34 p electrons, of which the p orbital along the axis of Vzz holds 0.92 electrons, and the two across it 0.71 each on average. These counts move charge from anions to cations, so they compare only between sites with like neighbours, and to about 0.03 electron. In our tests such counts followed large changes of a gradient, but not always those of about 10%. In a few test crystals an s electron was worth about −19 mm/s of shift, and a p electron +1."]}, "run_times": {"this_property": ["r²SCAN+rVV10 single point with electric field gradients (36 atoms, 36 k-points): 21 s on 16 vCPUs (AMD EPYC).", "r²SCAN+rVV10 single point (36 atoms, 36 k-points): 33 s on 16 vCPUs (AMD EPYC).", "Together these used 14 vCPU-minutes."]}}